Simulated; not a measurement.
{"formula": "Sb2TeSe2", "space_group": "R3m", "property": "electronic permittivity and Born charges", "method": {"name": "HSE06 perturbation theory, with the ions held, on the structure from r²SCAN+rVV10", "program": "dft", "known_error": "In our tests of HSE06 on 19 crystals without moments, the electronic permittivity was typically 2% from the measured one, and at worst 35% too low."}, "notes": ["The structure's stability wasn't tested in HSE06.", "The remaining notes are on the crystal's structure and ground state.", "The ground state's two gaps alone don't show whether spin–orbit coupling has inverted the bands.", "Without spin–orbit coupling, a narrow gap in r²SCAN+rVV10 of a compound of Sb, Te, Hg or Tl can be too wide as well as too narrow.", "With spin–orbit coupling a gap in r²SCAN+rVV10 is usually too narrow, unless the bands are inverted, so it needn't be nearer the real one than the gap without."], "caution": "Some of these results are doubtful; see the notes after them.", "values": {"electronic_permittivity": null, "refractive_index": null, "principal_refractive_indices": null, "birefringence": null, "reflectance_below_the_gap": null, "electronic_polarisability_Å3_per_formula_unit": null, "electronic_permittivity_tensor": null, "born_charges_e": null}, "structure": {"cell": {"a": 4.116, "c": 29.681}, "sites": [["Sb", "3a", 0, 0, 0], ["Sb", "3a", 0, 0, 0.2097], ["Te", "3a", 0, 0, 0.3928], ["Se", "3a", 0, 0, 0.6041], ["Se", "3a", 0, 0, 0.8258]], "relaxed_in": "r²SCAN+rVV10", "starting_structure": "a calculated one from the Materials Project"}, "ground_state": {"method": "r²SCAN+rVV10", "program": "dft", "energy_above_hull_meV_per_atom": 9, "magnetic_order": "none"}, "notes_on_the_results": {"notes": ["The numbers that follow are only as calculated, and are too unsure to count as results. The response to a field didn't converge with the k-points of our usual mesh, and no finer one was run.", "Electronic permittivity ε∞, with the ions held: 22.61 in the plane of a and b and 11.77 along c, with a mean of 19.00. Well below the gap and above the vibrations, the mean gives a refractive index of 4.359, and the birefringence is 1.324, with the lower index for a field along c.", "Born charges in e, as means over directions: Sb1 +5.66 (principal values +2.82, +7.09 and +7.09), Sb2 +6.91 (principal values +2.72, +9.01 and +9.01), Te −2.59 (principal values −3.66, −3.66 and −0.45), Se1 −5.58 (principal values −6.58, −6.58 and −3.57), Se2 −4.41 (principal values −5.86, −5.86 and −1.52).", "Where the gap without exact exchange is narrow or closed, as it is here, HSE06's electronic permittivity can be far off.", "Spin–orbit coupling more than halves the gap in r²SCAN+rVV10, so these values, which leave it out, may be far off.", "The remaining notes are on the crystal's structure and ground state.", "Learned potentials relaxed some other structures of this formula and put them higher, and DFT didn't calculate them, so one may still be lower."]}, "run_times": {"this_property": ["HSE06 single point (5 atoms, 64 k-points): 48 s on 16 vCPUs (Intel Xeon).", "HSE06 DFPT permittivity and Born charges with their ground state (5 atoms, 64 k-points): 9.0 min on 16 vCPUs (AMD EPYC).", "Together these used 2.6 vCPU-hours."]}}